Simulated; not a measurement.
{"formula": "CuPtSe3", "space_group": "C2/m", "property": "relaxed structure and formation energy", "method": {"name": "r²SCAN", "program": "dft", "known_error": "On compounds other than oxides and halides in our tests, it missed measured formation enthalpies by 0.06 eV per atom and volumes by 1.6% on average. Its competing phases and elements may have used any of our builds. Put on one zero, their energies agreed within 0.13 meV per atom in nine of ten, but about one magnetic run in fifty ended in another state."}, "notes": ["The values with spin–orbit coupling rest on a further run, with no atom moved. All the others leave it out.", "The hull is built from a list of measured and predicted phases of these elements, in the same method. Most of those were relaxed by a learned potential and then loosely by DFT, which in a few left the potential's cell as it was.", "In our tests the cohesive energies of 22 transition metals missed by 0.4 eV per atom on average, and a compound carries its elements' errors in proportion.", "The states at the Fermi level are averaged over about 0.1 eV.", "A label such as Se1 counts that element's sites, in the structure's order.", "The formation energy is relative to fcc Cu, fcc Pt and trigonal Se.", "Our list of phases has no other structure of this formula, so none was compared."], "values": {"formation_energy_eV_per_atom": -0.287, "energy_above_hull_meV_per_atom": 69, "cohesive_energy_eV_per_atom": 3.72, "band_gap_eV": 0.0, "states_at_fermi_level_per_eV_per_atom": 0.56, "unenhanced_sommerfeld_coefficient_mJ_per_K2_per_mol_of_atoms": 1.31, "density_g_per_cm3": 8.12, "volume_Å3_per_atom": 20.27, "magnetic_order": "none", "formation_energy_with_spin_orbit_eV_per_atom": -0.286, "band_gap_with_spin_orbit_eV": 0.0, "states_at_fermi_level_with_spin_orbit_per_eV_per_atom": 0.56, "dimensions_of_bonding": 3, "is_polar": false, "nearest_neighbours_Å": {"Cu–Se": 2.34, "Pt–Se": 2.5}, "neighbours": {"Cu": "4 Se (2 at 2.34, 1 at 2.40 and 1 at 2.44 Å) [CuSe₄, with angles of 96, 101, 114 and 125°]", "Pt": "6 Se (2 at 2.50 and 4 at 2.51 Å) [PtSe₆ octahedron, angles 83 to 94°]", "Se1": "2 Cu at 2.40 and 2.44 Å and 2 Pt at 2.51 Å", "Se2": "1 Cu at 2.34 Å and 2 Pt at 2.50 and 2.51 Å"}, "shortest_distances_of_other_pairs_Å": {"Cu–Cu": 3.23, "Pt–Pt": 3.72}, "lowest_mixture_of_other_formulas": [{"formula": "PtSe2", "space_group": "P-3m1", "share_of_atoms": 0.6, "formation_energy_eV_per_atom": -0.458, "structure_is_from": "the Materials Project"}, {"formula": "CuSe", "space_group": "P-3m1", "share_of_atoms": 0.4, "formation_energy_eV_per_atom": -0.203, "structure_is_from": "our own calculations"}], "energy_above_that_mixture_meV_per_atom": 69}, "structure": {"cell": {"a": 6.398, "b": 11.315, "c": 6.044, "beta": 112.09}, "sites": [["Cu", "4i", 0.1337, 0, 0.3202], ["Pt", "4g", 0, 0.3341, 0], ["Se", "4i", 0.2628, 0, 0.7557], ["Se", "8j", 0.2307, 0.3162, 0.7454]], "relaxed_in": "r²SCAN", "before_relaxation": {"source": "a calculated one from the Alexandria database", "space_group": "C2/m", "cell": {"a": 6.57, "b": 11.48, "c": 6.287, "beta": 118.39}, "sites": [["Cu", "4i", 0.1469, 0, 0.3117], ["Pt", "4g", 0, 0.3329, 0], ["Se", "4i", 0.2454, 0, 0.7473], ["Se", "8j", 0.2057, 0.3217, 0.7508]]}}, "notes_on_the_results": {"notes": ["DFT reaches this structure both by itself and after a learned potential has taken the relaxation's first steps. No distortion of lower symmetry was looked for, except any that an order of spins or orbitals brings, so the crystal may be unstable against one.", "Through its 4 Se, Cu shares an edge with 1 Cu, and corners with 8 Pt. Through its 6 Se, Pt shares edges with 3 Pt, and corners with 8 Cu.", "No lower state came from starting with parallel or opposed spins."]}, "run_times": {"relaxation_and_ground_state": ["The learned potential PET-MAD, first guess at the structure, which DFT may not use (10 atoms): 15 s on 4 vCPUs (AMD EPYC).", "r²SCAN single point, 5 runs (10 atoms): from 19 s (48 k-points, spin-polarised) to 20 s (192 k-points, light settings) on 4 vCPUs (Intel Xeon), summing to 96 s.", "r²SCAN single point, 9 runs: from 8 s (10 atoms, 180 k-points, spin-polarised, light settings) to 24 s (20 atoms, 96 k-points, spin-polarised, light settings) on 16 vCPUs (AMD EPYC), summing to 2.2 min.", "r²SCAN relaxation, 2 runs (10 atoms): 11 s (80 k-points, 6 steps) and 21 s (192 k-points, 11 steps) on 16 vCPUs.", "r²SCAN single point with band energies (10 atoms, 252 k-points, bands at 320 k-points): 15 s on 16 vCPUs (AMD EPYC).", "r²SCAN single point with density of states (10 atoms, 108 k-points, 864-point k-mesh for the density of states): 9 s on 16 vCPUs (AMD EPYC).", "r²SCAN+SOC single point with density of states (10 atoms, 108 k-points, 864-point k-mesh for the density of states): 38 s on 16 vCPUs (AMD EPYC).", "Together these used 67 vCPU-minutes."]}}